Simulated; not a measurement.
{"formula": "CdZn7Se8", "space_group": "F-43m", "property": "Seebeck coefficient against doping and temperature", "of": {"carriers": "holes"}, "method": {"name": "Boltzmann equation at a constant relaxation time, on r²SCAN's bands with spin–orbit coupling", "program": "The DFT code and BoltzTraP2 26.3.1"}, "notes": ["BoltzTraP2 interpolated the bands from 41 k-points that symmetry leaves distinct, and misses further points near the edges by about 3 meV.", "Each mass is that of one parabolic band with as many holes and the same conductivity or Seebeck coefficient.", "While one sign of carrier conducts, the coefficient depends on how the relaxation time changes with energy, and not on its length. The second set of values has scattering in proportion to the density of states, which in doped crystals missed measurements by more, nearly always falling short, and sometimes had the wrong sign.", "The highest power factor is sought among the dopings of 10¹⁷ to 10²¹ per cm³ that give the coefficient the carriers' own sign, and leave the Fermi level within 0.5 eV of the gap.", "Doping only moves the Fermi level in the static crystal's bands, which is crude at 10²¹ per cm³. Phonon drag and polarons are left out, and whether the crystal can be so doped or so heated isn't calculated.", "The remaining notes are on the crystal's structure and ground state.", "The gap in r²SCAN is typically 20 to 30% too narrow, by our tests."], "caution": "Some of these results are doubtful; see the notes after them.", "values": {"net_doping_per_cm3": [1e+18, 1e+19, 1e+20, 1e+21], "seebeck_coefficient_microvolt_per_K": {"300 K": [510, 314, 139, 48], "600 K": [613, 416, 227, 89], "900 K": [676, 478, 285, 121]}, "seebeck_coefficient_with_scattering_by_density_of_states_microvolt_per_K": {"300 K": [451, 258, 92, 14], "600 K": [545, 348, 162, 38], "900 K": [602, 405, 214, 65]}, "conductivity_over_relaxation_time_1e18_per_ohm_m_s": {"300 K": [0.038, 0.38, 3.6, 30], "600 K": [0.035, 0.34, 3.4, 29], "900 K": [0.032, 0.32, 3.1, 27]}, "undoped_seebeck_coefficient_microvolt_per_K": {"900 K": -619}, "undoped_seebeck_coefficient_with_scattering_by_density_of_states_microvolt_per_K": {"900 K": -859}, "undoped_conductivity_over_relaxation_time_1e18_per_ohm_m_s": {"900 K": 0.00033}, "undoped_carriers_of_each_sign_per_cm3": {"900 K": 1500000000000000.0}, "fermi_level_below_the_valence_band_top_eV": {"300 K": [-0.09, -0.03, 0.06, 0.26], "600 K": [-0.24, -0.11, 0.02, 0.24], "900 K": [-0.41, -0.23, -0.04, 0.22]}, "conductivity_mass_in_electron_masses": {"300 K": [0.75, 0.75, 0.78, 0.94], "600 K": [0.81, 0.82, 0.84, 0.98], "900 K": [0.89, 0.89, 0.91, 1.0]}, "seebeck_mass_in_electron_masses": {"300 K": [1.1, 1.1, 1.2, 1.6], "600 K": [1.3, 1.3, 1.3, 1.6], "900 K": [1.4, 1.4, 1.4, 1.5]}, "highest_power_factor_over_relaxation_time_1e10_W_per_m_K2_s": {"300 K": 7.0, "600 K": 24, "900 K": 41}, "doping_at_that_power_factor_per_cm3": {"300 K": 1e+20, "600 K": 7e+20, "900 K": 7e+20}, "seebeck_coefficient_at_that_power_factor_microvolt_per_K": {"300 K": 121, "600 K": 107, "900 K": 140}, "gap_of_these_bands_eV": 1.56}, "structure": {"cell": {"a": 11.452}, "sites": [["Cd", "4a", 0, 0, 0], ["Zn", "4b", 0.5, 0.5, 0.5], ["Zn", "24g", 0.0007, 0.25, 0.25], ["Se", "16e", 0.3749, 0.3749, 0.3749], ["Se", "16e", 0.8692, 0.8692, 0.8692]], "relaxed_in": "r²SCAN", "starting_structure": "an ordered model of a disordered alloy, made by putting other elements into a structure from the Materials Project or the Crystallography Open Database and relaxing it with the learned potential PET-OMat"}, "ground_state": {"method": "r²SCAN", "program": "dft", "energy_above_hull_meV_per_atom": 12, "magnetic_order": "none"}, "notes_on_the_results": {"notes": ["The bands have a gap of 1.56 eV, against a gap of 1.68 eV without spin–orbit coupling.", "Within 0.3 eV of their top, the valence bands have maxima at Γ (one valley, shared by 2 bands).", "The undoped values hang on the gap, and the coefficient above all on the assumption that electrons and holes have the same relaxation time. At 900 K they hold only for a perfect crystal, since a real one's defects can outnumber so few carriers. At 900 K the coefficient can be tens of μV/K off, since the sums count no state over 18 kT from the Fermi level. At 300 and 600 K the gap is too wide for the sums to give them."], "on_the_method": {"known_error": "In our only tests with gaps over 1 eV in r²SCAN, on three oxides and TiCoSb, whose gaps reach 2.2 eV, it fell short of all 14 measured coefficients, typically by a third."}}, "run_times": {"this_property": ["r²SCAN+SOC single point with band energies, 4 runs (16 atoms, 3×3×3 k-mesh): from 14 s (bands at 7 k-points) to 35 s (bands at 32 k-points) on 16 vCPUs (AMD EPYC), summing to 84 s.", "BoltzTraP2, band interpolation and Boltzmann transport (16 atoms, 24 bands, 41 irreducible k-points): 7 s on 4 vCPUs (AMD EPYC).", "BoltzTraP2, band interpolation and search for valleys (16 atoms, 24 bands, 41 irreducible k-points): 6 s on 4 vCPUs (AMD EPYC).", "Together these used 23 vCPU-minutes."]}}